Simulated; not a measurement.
{"formula": "YNi2Si", "space_group": "Pnma", "property": "electric field gradients and quadrupole couplings", "method": {"name": "r²SCAN", "program": "our DFT code", "known_error": "In our tests on 74 crystals, 83 quadrupole couplings of various elements lay typically 10% from the measured ones, and within 25% four times in five, though small ones can be far off."}, "notes": ["The gradients are for atoms at rest. Vzz is the tensor's principal value of largest size. A coupling is the size of eQVzz/h, for the isotope's tabulated quadrupole moment Q (Stone, IAEA, INDC(NDS)-0833, 2021).", "The gradient at Ni is less sure than the known error says. In our repeats of gradients over 0.3 × 10²¹ V/m² that passed our other checks, our DFT code's and VASP's sizes differed by over a quarter at 17 of 48 sites of Ni and 12 of 44 of Ir, against 4% of all others."], "caution": "Some of these results are doubtful; see the notes after them.", "values": {"sites": {"Y": {"Vzz_1e21_V_per_m2": 6.15, "asymmetry": 0.4}, "Ni": {"Vzz_1e21_V_per_m2": -2.32, "asymmetry": 0.51, "Vzz_axis": "towards a neighbouring Ni", "isotope": "61Ni", "quadrupole_coupling_size_MHz": 9.08, "highest_NQR_line_MHz": 4.74}, "Si": {"Vzz_1e21_V_per_m2": 1.56, "asymmetry": 0.82}}}, "structure": {"cell": {"a": 7.042, "b": 6.312, "c": 5.413}, "sites": [["Y", "4c", 0.0319, 0.25, 0.1514], ["Ni", "8d", 0.1687, 0.058, 0.5894], ["Si", "4c", 0.3747, 0.25, 0.8484]], "relaxed_in": "r²SCAN", "starting_structure": "a calculated one from the Materials Cloud three-dimensional crystals database, as copied in the data set Massive Atomic Diversity"}, "ground_state": {"method": "r²SCAN", "program": "our DFT code", "energy_above_hull_meV_per_atom": 1, "magnetic_order": "none"}, "notes_on_the_results": {"notes": ["By Löwdin's projections, Ni's d orbitals hold 8.90 electrons, and dxy + dx²−y² − (dxz + dyz)/2 − dz² is +0.07, with z along the axis of Vzz. These counts move charge from anions to cations, so they compare only between sites with like neighbours, and to about 0.03 electron. A positive imbalance makes Vzz more positive, but uneven p orbitals, which aren't counted, often outweigh it.", "At Y and Si, a coarser mesh of k-points may change the gradient by up to a quarter, or by 0.04 × 10²¹ V/m² where it is small.", "Where the asymmetry is near 1, Vzz's sign and axis say little.", "The remaining notes are on the crystal's structure and ground state.", "Learned potentials relaxed some other structures of this formula and put them higher, and DFT didn't calculate them, so one may still be lower."]}, "run_times": {"this_property": ["Our DFT code, r²SCAN single point with electric field gradients, 2 runs (16 atoms): 17 s (384 k-points) and 20 s (784 k-points) on 16 vCPUs (AMD EPYC).", "Our DFT code, r²SCAN single point (16 atoms, 384 k-points): 20 s on 16 vCPUs (AMD EPYC).", "Together these used 15 vCPU-minutes."]}}